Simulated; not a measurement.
{"formula": "ZnAs2O4", "space_group": "P2_1/c", "property": "electric field gradients and quadrupole couplings", "method": {"name": "r²SCAN+rVV10", "program": "dft", "known_error": "In our tests on 74 crystals, 83 quadrupole couplings of various elements lay typically 10% from the measured ones, and within 25% four times in five, though small ones can be far off."}, "notes": ["The gradients are for atoms at rest. Vzz is the tensor's principal value of largest size. A coupling is the size of eQVzz/h, for the isotope's tabulated quadrupole moment Q (Stone, IAEA, INDC(NDS)-0833, 2021). A site's number counts its element's sites in the structure's order.", "The remaining notes are on the crystal's structure and ground state.", "The gap in r²SCAN+rVV10 is typically 20 to 30% too narrow, by our tests."], "caution": "Some of these results are doubtful; see the notes after them.", "structure": {"cell": {"a": 4.531, "b": 4.989, "c": 17.469, "beta": 91.07}, "sites": [["Zn", "4e", 0.2452, 0.0122, 0.2487], ["As", "4e", 0.0094, 0.7267, 0.0906], ["As", "4e", 0.4926, 0.7175, 0.9068], ["O", "4e", 0.0093, 0.2346, 0.8091], ["O", "4e", 0.1097, 0.6204, 0.9117], ["O", "4e", 0.3915, 0.6295, 0.0836], ["O", "4e", 0.496, 0.2372, 0.6936]], "relaxed_in": "r²SCAN+rVV10", "starting_structure": "a measured one from the Crystallography Open Database"}, "values": {"sites": {"Zn": {"Vzz_1e21_V_per_m2": 2.8, "asymmetry": 0.82, "isotope": "67Zn", "quadrupole_coupling_size_MHz": 8.25, "highest_NQR_line_MHz": 2.25}, "As1": {"Vzz_1e21_V_per_m2": -28.2, "asymmetry": 0.28, "Vzz_axis": "at 54° to its shortest bond (to O)", "isotope": "75As", "quadrupole_coupling_size_MHz": 212, "highest_NQR_line_MHz": 108}, "As2": {"Vzz_1e21_V_per_m2": -28.5, "asymmetry": 0.26, "Vzz_axis": "at 52° to its shortest bond (to O)", "isotope": "75As", "quadrupole_coupling_size_MHz": 214, "highest_NQR_line_MHz": 108}, "O1": {"Vzz_1e21_V_per_m2": -10.4, "asymmetry": 0.72, "isotope": "17O", "quadrupole_coupling_size_MHz": 6.43, "highest_NQR_line_MHz": 1.78}, "O2": {"Vzz_1e21_V_per_m2": 11.2, "asymmetry": 0.68, "isotope": "17O", "quadrupole_coupling_size_MHz": 6.96, "highest_NQR_line_MHz": 1.94}, "O3": {"Vzz_1e21_V_per_m2": 11.1, "asymmetry": 0.71, "isotope": "17O", "quadrupole_coupling_size_MHz": 6.88, "highest_NQR_line_MHz": 1.91}, "O4": {"Vzz_1e21_V_per_m2": -9.33, "asymmetry": 0.83, "isotope": "17O", "quadrupole_coupling_size_MHz": 5.77, "highest_NQR_line_MHz": 1.57}}}, "ground_state": {"method": "r²SCAN+rVV10", "program": "dft", "energy_above_hull_meV_per_atom": 0, "magnetic_order": "none"}, "notes_on_the_results": {"notes": ["By Löwdin's projections, As1's p orbital along the axis of Vzz holds 0.98 electrons, and the two across it 0.58 each on average; As2's p orbital along the axis of Vzz holds 0.99 electrons, and the two across it 0.58 each on average. These counts move charge from anions to cations, so they compare only between sites with like neighbours, and to about 0.03 electron. In our tests such counts followed large changes of a gradient, but not always those of about 10%.", "Where the asymmetry is near 1, Vzz's sign and axis say little.", "The remaining notes are on the crystal's structure and ground state.", "An estimate puts this formula's other structure higher. It rests on a stored DFT result in the DFT code's r²SCAN+D4, shifted by a fit to the scale of the DFT code's r²SCAN+rVV10. Only the shift depends on a structure that a learned potential relaxed."]}, "run_times": {"this_property": ["r²SCAN+rVV10 single point with electric field gradients (28 atoms, 96 k-points): 20 s on 16 vCPUs (AMD EPYC).", "r²SCAN+rVV10 single point (28 atoms, 96 k-points): 24 s on 16 vCPUs (AMD EPYC).", "Together these used 12 vCPU-minutes."]}}